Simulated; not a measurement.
{"series": "adsorption of a growth species, as the reaction changes (crystal: InN; face: (0001)-2×2 with metal adatoms; cover: none)", "what_changes": "the reaction", "about": "These values are gathered from the members' own records, and the series may have further members that aren't given here. A pair of members is compared in the methods that have both. The methods disagree on it if two put it in opposite orders, each by more than any stated margin, and it's otherwise too close to tell if one is within that margin. Signs are counted likewise. A percentage is null where the mean size is within the margin. Agreement between methods doesn't show that they're right.", "quantities": [{"quantity": "the adsorption energy, in eV", "methods_and_checks": ["Plane-wave PAW DFT on slabs in the DFT code, with no zero-point terms. A learned potential proposed the structures, r²SCAN+rVV10 converged them, and any other method is a single point on those. This sort of step hasn't been checked against measurements. Where 17 of our saddles' energies from the gas were set against experiments, mostly for small molecules on silicon and metals, r²SCAN+rVV10 was off by 0.38 eV on average (70% of their mean size), and too low in 16. On the same structures the error was 0.30 eV (55%) in rev-vdW-DF2, 0.28 eV (51%) in RPBE. RPBE has no dispersion term, so can put a state that dispersion binds, as it does a large adsorbed molecule, far too high. The methods' agreement is therefore also counted without it."], "members": [{"member": "AlCH₃(g) → AlCH₃*", "note": "On a finer k-mesh, r²SCAN+rVV10 gives -2.93 eV. The program warned of one of its states in HSE06-D3(BJ).", "r²SCAN+rVV10": -3.01, "HSE06-D3(BJ)": -3.02, "rev-vdW-DF2": -2.75, "RPBE": -2.42}, {"member": "GaCH₃(g) → GaCH₃*", "r²SCAN+rVV10": -2.61, "HSE06-D3(BJ)": -2.69, "rev-vdW-DF2": -2.18, "RPBE": -1.64}, {"member": "GaCl(g) → GaCl*", "note": "Its own record lists a doubt. It opens a bond of the surface's as it binds.", "r²SCAN+rVV10": -2.11, "HSE06-D3(BJ)": -2.23, "rev-vdW-DF2": -1.67, "RPBE": -1.09}, {"member": "GaH(g) → GaH*", "r²SCAN+rVV10": -2.8, "HSE06-D3(BJ)": -2.81, "rev-vdW-DF2": -2.39, "RPBE": -1.99}, {"member": "InCH₃(g) → InCH₃*", "note": "The program warned of one of its states in HSE06-D3(BJ).", "r²SCAN+rVV10": -2.63, "HSE06-D3(BJ)": -2.72, "rev-vdW-DF2": -2.38, "RPBE": -1.89}], "agreement": {"margin": 0.03, "all methods but RPBE": {"on_each_member's_sign": {"agree": 5, "disagree": 0}, "on_each_pair's_order": {"agree": 8, "disagree": 0, "too_close_to_tell": 2}}, "all methods": {"on_each_member's_sign": {"agree": 5, "disagree": 0}, "on_each_pair's_order": {"agree": 8, "disagree": 0, "too_close_to_tell": 2}}, "HSE06-D3(BJ) against r²SCAN+rVV10": {"on_each_member's_sign": {"agree": 5, "disagree": 0}, "on_each_pair's_order": {"agree": 9, "disagree": 0, "too_close_to_tell": 1}, "mean_difference": -0.062, "mean_absolute_difference_as_percent_of_the_mean_size": 2.4, "mean_absolute_difference_in_changes_between_members_as_percent_of_their_mean_size": 15.1}, "rev-vdW-DF2 against r²SCAN+rVV10": {"on_each_member's_sign": {"agree": 5, "disagree": 0}, "on_each_pair's_order": {"agree": 8, "disagree": 0, "too_close_to_tell": 2}, "mean_difference": 0.358, "mean_absolute_difference_as_percent_of_the_mean_size": 13.6, "mean_absolute_difference_in_changes_between_members_as_percent_of_their_mean_size": 27.6}, "RPBE against r²SCAN+rVV10": {"on_each_member's_sign": {"agree": 5, "disagree": 0}, "on_each_pair's_order": {"agree": 9, "disagree": 0, "too_close_to_tell": 1}, "mean_difference": 0.826, "mean_absolute_difference_as_percent_of_the_mean_size": 31.4, "mean_absolute_difference_in_changes_between_members_as_percent_of_their_mean_size": 54.8}}}]}